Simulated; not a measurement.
{"formula": "Ti3MoRh", "space_group": "Cmcm", "property": "relaxed structure and formation energy", "method": {"name": "r²SCAN", "program": "dft", "known_error": "On alloys and other crystals with few anions or none in our tests, it missed measured formation enthalpies by 0.05 eV per atom and volumes by 1.5% on average. Its competing phases and elements may have used one too. Put on one zero, their energies agreed within 0.13 meV per atom in nine of ten, but about one magnetic run in fifty ended in another state."}, "notes": ["A learned potential took the relaxation's first steps, and DFT finished it. No distortion of lower symmetry was looked for, except any that an order of spins or orbitals brings, so the crystal may be unstable against one.", "The hull is built from a list of measured and predicted phases of these elements, in the same method. Most of those were relaxed by a learned potential and then loosely by DFT, which in a few left the potential's cell as it was.", "In our tests the cohesive energies of 22 transition metals missed by 0.4 eV per atom on average, and a compound carries its elements' errors in proportion.", "The states at the Fermi level are averaged over about 0.1 eV.", "A label such as Ti1 counts that element's sites, in the structure's order.", "The formation energy is relative to ω-Ti (lower in r²SCAN than its usual form), bcc Mo and fcc Rh.", "Our list of phases has no other structure of this formula, so none was compared."], "caution": "Some of these results are doubtful; see the notes after them.", "values": {"formation_energy_eV_per_atom": -0.445, "energy_above_hull_meV_per_atom": 6, "cohesive_energy_eV_per_atom": 5.47, "band_gap_eV": 0.0, "states_at_fermi_level_per_eV_per_atom": 0.72, "unenhanced_sommerfeld_coefficient_mJ_per_K2_per_mol_of_atoms": 1.7, "density_g_per_cm3": 7.34, "volume_Å3_per_atom": 15.5, "magnetic_order": "antiferromagnetic", "kind_of_order_is_decided_in_this_method": false, "net_moment_μB_per_formula_unit": 0.0, "dimensions_of_bonding": 3, "is_polar": false, "nearest_neighbours_Å": {"Ti–Mo": 2.63, "Ti–Rh": 2.64}, "neighbours": {"Ti1": "2 Rh at 2.66 Å, 3 Mo (2 at 2.66 and 1 at 3.27 Å) and 9 Ti at 2.86 to 3.13 Å", "Ti2": "4 Rh (2 at 2.71 and 2 at 2.73 Å), 4 Mo at 2.72 Å and 6 Ti (1 at 3.02, 1 at 3.03 and 4 at 3.13 Å)", "Ti3": "2 Mo at 2.63 Å, 3 Rh (2 at 2.64 and 1 at 3.31 Å) and 9 Ti at 2.88 to 3.13 Å", "Mo": "9 Ti (8 at 2.63 to 2.72 and 1 at 3.27 Å) and 5 Rh (4 at 3.13 and 1 at 3.16 Å)", "Rh": "9 Ti (8 at 2.64 to 2.73 and 1 at 3.31 Å) and 5 Mo (4 at 3.13 and 1 at 3.16 Å)"}, "lowest_mixture_of_other_formulas": [{"formula": "Ti8Mo3Rh5", "space_group": "I4/mmm", "share_of_atoms": 0.4, "formation_energy_eV_per_atom": -0.672, "structure_is_from": "our own calculations"}, {"formula": "Ti2Mo", "space_group": "C2/m", "share_of_atoms": 0.375, "formation_energy_eV_per_atom": -0.087, "structure_is_by_analogy": true}, {"formula": "Ti2Rh", "space_group": "I4/mmm", "share_of_atoms": 0.225, "formation_energy_eV_per_atom": -0.667, "structure_is_from": "the Materials Project"}], "energy_above_that_mixture_meV_per_atom": 6}, "structure": {"cell": {"a": 4.429, "b": 15.791, "c": 4.432}, "sites": [["Ti", "4c", 0, 0.0573, 0.25], ["Ti", "4c", 0, 0.2495, 0.25], ["Ti", "4c", 0, 0.4404, 0.25], ["Mo", "4c", 0, 0.85, 0.25], ["Rh", "4c", 0, 0.6501, 0.25]], "relaxed_in": "r²SCAN", "before_relaxation": {"source": "a calculated one from the Alexandria database", "space_group": "Cmcm", "cell": {"a": 4.431, "b": 15.819, "c": 4.449}, "sites": [["Ti", "4c", 0, 0.0558, 0.25], ["Ti", "4c", 0, 0.2496, 0.25], ["Ti", "4c", 0, 0.442, 0.25], ["Mo", "4c", 0, 0.8508, 0.25], ["Rh", "4c", 0, 0.6497, 0.25]]}}, "notes_on_the_results": {"notes": ["The relaxed crystal is itself among the listed phases, one from Alexandria.", "The magnetic order is undecided, since the lowest states are too close to rank with confidence. DFT often gives a metal weak moments that the real one lacks, so this one's may not be real."]}, "run_times": {"relaxation_and_ground_state": ["The learned potential PET-MAD, first guess at the structure, which DFT may not use (10 atoms): 15 s on 4 vCPUs (AMD EPYC).", "r²SCAN single point, 6 runs (10 atoms): from 13 s (216 k-points, light settings) to 43 s (216 k-points, spin-polarised, light settings) on 4 vCPUs (AMD EPYC), summing to 3.0 min.", "r²SCAN single point, 8 runs (spin-polarised): from 21 s (20 atoms, 120 k-points, light settings) to 54 s (20 atoms, 144 k-points, light settings) on 16 vCPUs (AMD EPYC), summing to 4.3 min.", "r²SCAN relaxation, 3 runs (spin-polarised): from 32 s (10 atoms, 280 k-points, 7 steps) to 88 s (20 atoms, 288 k-points, 5 steps) on 16 vCPUs (AMD EPYC), summing to 2.6 min.", "r²SCAN single point with band energies (20 atoms, 288 k-points, bands at 162 k-points, spin-polarised): 1.8 min on 16 vCPUs (AMD EPYC).", "Together these used 2.6 vCPU-hours."]}}